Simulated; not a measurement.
{"material": "amorphous SiO₂/largely crystalline HfO₂ with an oxide layer of 75% Po and 25% Lu", "family": "dipole layers between amorphous silica and largely crystalline hafnia", "design": {"dopant": "Lu", "codopant": "Po", "share": 75}, "added_cations_1e14_per_cm2": {"Lu": 1.81, "Po": 5.44}, "method": "Learned potentials made this structure. NEP89 quenched the two films, and PET-MAD relaxed them, and then, with every mass set to 25 u, melted the middle of the stack at 5000 K, held it at 3200 K for 4.5 ps, cooled it to 1400 K in 9 ps and then to 100 K, and relaxed it. r²SCAN at 500 eV (PAW, Γ point, dipole correction) then relaxed it for up to 12 steps, towards 0.12 eV/Å. Atoms tagged 0 stayed where the potentials put them, and those tagged 2 moved as one body. The undoped stacks' and crystalline oxides' values were calculated beforehand in the DFT code, with the same PAW files. A threshold shift is the vacuum step of a blank, which is the same stack with a layer of HfO₂, less this stack's.", "check_against_measurements": "This method missed its check: for six elements, differences between mean shifts were 0.32 V off, where 0.25 was allowed and predicting no change gives 0.44. That supports a large change's direction, and not its size. The other quantities are unchecked. No measured shift was compared for Lu. No measured shift was compared for Po.", "limits": "There is no silicon channel, gate metal or fixed charge, and the layer was put at the interface by hand. The potentials have no explicit long-range electrostatics. PET-MAD's energies favour large dipoles more than r²SCAN's do, so it probably exaggerates differences between layers. The slab's free faces can set its gap. The melt's height is fixed by an assumed volume for each oxide, which the added thickness mostly repeats.", "note": "This is one small glass. Its step scatters from glass to glass by 0.6 to 1.2 V, depending on the layer, so only the mean of many is a prediction. A state's shares are as the DFT code divides it among the atoms, and another division would give other shares.", "zero_of_the_shifts": "The blank only adds HfO₂ to HfO₂, which should shift nothing, yet its vacuum step lies 0.26 ± 0.05 V from that of the stack with no layer, for an unknown cause. So the zero of these shifts is unsure by about that much, and those from the blank were mostly more negative than the measured ones.", "threshold_shift_of_all_cells_V": {"mean": -0.796, "standard_error": 0.071, "cells": 125, "mean_from_the_stack_with_no_layer": -0.527}, "r2SCAN": {"vacuum_step_hafnia_less_silica_eV": 0.039, "slab_gap_eV": 2.546, "highest_filled_state_shares": {"O": 0.96, "Si": 0.0, "Hf": 0.04, "Po": 0.0, "Lu": 0.0}, "lowest_empty_state_shares": {"O": 0.48, "Si": 0.02, "Hf": 0.01, "Po": 0.49, "Lu": 0.01}, "threshold_shift_V": -1.329, "largest_force_left_eV_per_angstrom": 0.379, "dopants": {"Lu": {"effective_coordination_number": 4.9, "oxygen_bond_angstrom": 2.193, "share_of_its_oxygens_on_Si": 0.6, "share_of_its_oxygens_on_Hf": 0.2}, "Po": {"effective_coordination_number": 4.11, "oxygen_bond_angstrom": 2.12, "share_of_its_oxygens_on_Si": 0.5, "share_of_its_oxygens_on_Hf": 0.3}}, "Si_O_Si_bridges": 39, "oxygens_on_one_Si": 19, "O_O_bonds": 0}, "structure_from_the_learned_potentials": {"cell_angstrom": [10.5, 10.5, 30.0], "elements": "O Si O Si O O O Si Si Si Si O O O O O O O Si O O O O O O O O Si Si O O O Si Si Si Si O O O O O Si O Si Si O O Si O O O Si Si Si O O Si O O O O O O O O O O Si Si O O Si O O O Hf Hf O O O O Hf Hf O O Hf O O O Hf Hf O Hf O O O O O O Hf Hf Hf O Hf Hf O O O O O O O O O Hf Hf Hf O O O O Hf Hf O O O Hf O O Hf O Hf Hf O Hf O O O O Hf O O O O O O O O O O Po Po O O Po O O Lu Po Po O O O O Po Lu O", "tags": "00011100100010000111001100100010110000110000111000011111110011111011111012211122112222122111112111222211121111111112222122222211112121212212222211111111111111111111111", "positions_angstrom": [[5.39, 8.342, 6.027], [2.246, 3.444, 6.11], [2.34, 6.485, 8.094], [3.495, 8.928, 11.131], [9.051, 4.906, 10.84], [9.804, 7.025, 19.766], [1.194, 2.421, 5.393], [0.856, 8.887, 6.609], [8.252, 3.738, 9.961], [4.861, 2.137, 6.725], [2.404, 6.354, 6.465], [0.125, 1.775, 7.718], [9.595, 0.066, 10.629], [1.341, 10.381, 6.171], [5.27, 7.155, 8.342], [6.27, 3.005, 6.737], [5.158, 4.375, 8.585], [3.213, 4.008, 10.13], [2.247, 0.508, 12.657], [3.561, 8.253, 12.62], [3.773, 2.955, 5.818], [7.704, 4.504, 8.621], [9.075, 9.028, 12.751], [3.474, 3.951, 12.545], [3.962, 6.274, 6.097], [1.108, 8.76, 8.206], [2.342, 8.131, 10.342], [6.443, 4.4, 7.59], [5.823, 9.786, 6.64], [7.312, 9.922, 6.051], [7.054, 0.681, 10.323], [1.628, 7.661, 5.87], [6.355, 1.863, 11.227], [9.064, 4.266, 17.164], [0.986, 2.712, 8.698], [5.941, 8.342, 9.198], [6.418, 5.698, 6.598], [5.719, 9.681, 8.269], [3.192, 10.491, 11.406], [5.746, 9.733, 18.632], [4.353, 1.982, 8.276], [0.433, 1.247, 6.214], [5.031, 0.62, 6.167], [8.786, 10.09, 6.604], [9.727, 10.414, 12.224], [4.839, 8.633, 10.355], [3.006, 10.475, 13.998], [1.553, 7.498, 9.108], [9.752, 8.802, 6.341], [9.444, 0.815, 5.752], [1.853, 4.984, 5.775], [2.267, 3.249, 11.339], [0.127, 5.067, 10.442], [1.062, 8.731, 17.204], [5.862, 6.025, 12.317], [2.045, 2.099, 12.554], [6.473, 7.594, 15.601], [4.933, 2.299, 10.634], [0.121, 3.906, 9.345], [8.699, 10.322, 8.219], [7.317, 7.972, 9.928], [6.166, 1.397, 12.761], [7.614, 7.579, 14.429], [0.44, 6.551, 9.868], [1.646, 2.163, 10.096], [2.088, 3.343, 7.709], [1.157, 4.511, 11.576], [8.518, 0.693, 9.589], [4.387, 3.174, 9.38], [8.788, 2.283, 9.422], [10.085, 8.047, 17.075], [5.295, 6.881, 6.74], [1.316, 7.71, 21.018], [7.778, 0.506, 24.603], [7.449, 9.256, 22.79], [5.14, 5.794, 20.265], [10.34, 8.991, 20.401], [6.026, 7.484, 21.0], [10.218, 0.51, 24.552], [4.921, 9.262, 22.594], [6.272, 8.956, 12.499], [4.362, 8.793, 17.462], [1.087, 4.005, 23.078], [2.527, 4.004, 24.605], [4.968, 7.51, 24.552], [8.923, 5.756, 24.178], [8.411, 1.964, 20.141], [7.777, 4.005, 24.607], [2.2, 2.256, 22.791], [7.203, 3.558, 19.279], [2.25, 0.568, 19.142], [7.018, 5.81, 18.988], [2.81, 4.166, 18.393], [8.63, 9.312, 19.348], [2.528, 0.505, 24.605], [0.416, 7.634, 14.317], [4.82, 3.338, 15.123], [6.397, 1.976, 18.479], [7.45, 2.257, 22.791], [3.672, 5.755, 24.18], [3.673, 9.254, 24.178], [6.337, 4.007, 23.08], [3.218, 6.123, 14.04], [10.381, 2.397, 20.115], [8.366, 7.159, 18.335], [2.2, 9.256, 22.79], [3.349, 10.269, 20.477], [9.281, 3.818, 18.74], [6.662, 0.228, 15.096], [3.298, 10.419, 17.582], [4.316, 7.647, 19.08], [2.16, 2.541, 19.442], [10.015, 3.528, 16.091], [4.976, 4.33, 18.557], [7.28, 0.407, 19.284], [1.086, 0.506, 23.079], [8.923, 2.256, 24.18], [10.218, 4.011, 24.549], [10.172, 2.263, 22.594], [6.232, 4.157, 20.915], [7.778, 7.506, 24.604], [1.087, 7.506, 23.077], [8.923, 9.256, 24.179], [2.527, 7.504, 24.603], [10.171, 9.265, 22.593], [10.171, 5.764, 22.593], [4.966, 9.177, 20.494], [1.117, 9.26, 18.743], [2.29, 2.888, 16.746], [1.018, 5.861, 20.251], [2.2, 5.754, 22.79], [5.576, 4.44, 16.625], [6.337, 7.506, 23.079], [0.601, 0.5, 20.686], [6.336, 0.505, 23.078], [3.529, 5.093, 16.59], [7.45, 5.755, 22.792], [10.218, 7.511, 24.549], [6.302, 0.196, 20.94], [3.672, 2.255, 24.18], [4.922, 2.261, 22.596], [4.967, 4.01, 24.551], [4.968, 0.507, 24.551], [4.921, 5.764, 22.595], [7.19, 3.26, 11.098], [9.051, 0.909, 15.872], [0.593, 4.044, 20.967], [5.978, 6.093, 15.779], [7.484, 3.766, 16.952], [0.241, 1.351, 18.17], [7.444, 7.486, 12.05], [0.531, 1.679, 16.202], [2.455, 7.982, 16.747], [7.174, 8.142, 16.945], [7.743, 1.772, 14.529], [1.207, 5.293, 18.4], [9.073, 1.179, 13.021], [5.19, 10.164, 13.716], [3.864, 5.947, 12.056], [2.925, 4.072, 14.886], [3.128, 5.352, 20.136], [0.92, 9.815, 15.956], [0.8, 10.273, 12.63], [5.064, 8.515, 15.441], [9.448, 8.763, 15.045], [2.406, 8.236, 14.533], [9.011, 5.84, 17.017]]}, "structure_after_r2SCAN": {"cell_angstrom": [10.5, 10.5, 30.0], "elements": "O Si O Si O O O Si Si Si Si O O O O O O O Si O O O O O O O O Si Si O O O Si Si Si Si O O O O O Si O Si Si O O Si O O O Si Si Si O O Si O O O O O O O O O O Si Si O O Si O O O Hf Hf O O O O Hf Hf O O Hf O O O Hf Hf O Hf O O O O O O Hf Hf Hf O Hf Hf O O O O O O O O O Hf Hf Hf O O O O Hf Hf O O O Hf O O Hf O Hf Hf O Hf O O O O Hf O O O O O O O O O O Po Po O O Po O O Lu Po Po O O O O Po Lu O", "tags": "00011100100010000111001100100010110000110000111000011111110011111011111012211122112222122111112111222211121111111112222122222211112121212212222211111111111111111111111", "positions_angstrom": [[5.39, 8.342, 6.027], [2.246, 3.444, 6.11], [2.34, 6.485, 8.094], [3.507, 8.91, 11.121], [9.067, 4.904, 10.844], [9.938, 6.383, 19.611], [1.194, 2.421, 5.393], [0.856, 8.887, 6.609], [8.265, 3.73, 9.965], [4.861, 2.137, 6.725], [2.404, 6.354, 6.465], [0.125, 1.775, 7.718], [9.659, -0.021, 10.566], [1.341, 10.381, 6.171], [5.27, 7.155, 8.342], [6.27, 3.005, 6.737], [5.158, 4.375, 8.585], [3.231, 3.987, 10.115], [2.281, 0.498, 12.643], [3.578, 8.215, 12.587], [3.773, 2.955, 5.818], [7.704, 4.504, 8.621], [9.072, 9.082, 12.778], [3.562, 3.916, 12.508], [3.962, 6.274, 6.097], [1.108, 8.76, 8.206], [2.371, 8.094, 10.333], [6.443, 4.4, 7.59], [5.823, 9.786, 6.64], [7.312, 9.922, 6.051], [7.098, 0.661, 10.354], [1.628, 7.661, 5.87], [6.392, 1.848, 11.254], [9.264, 3.741, 17.112], [0.986, 2.712, 8.698], [5.941, 8.342, 9.198], [6.418, 5.698, 6.598], [5.719, 9.681, 8.269], [3.17, 10.466, 11.368], [5.921, 9.03, 18.502], [4.353, 1.982, 8.276], [0.433, 1.247, 6.214], [5.031, 0.62, 6.167], [8.786, 10.09, 6.604], [9.762, 10.418, 12.176], [4.862, 8.618, 10.369], [3.047, 10.467, 13.982], [1.553, 7.498, 9.108], [9.752, 8.802, 6.341], [9.444, 0.815, 5.752], [1.853, 4.984, 5.775], [2.301, 3.245, 11.339], [0.145, 5.061, 10.448], [1.193, 8.208, 17.112], [5.949, 5.992, 12.207], [2.09, 2.093, 12.554], [6.682, 7.456, 15.511], [4.974, 2.272, 10.622], [0.121, 3.906, 9.345], [8.699, 10.322, 8.219], [7.329, 7.994, 9.902], [6.19, 1.378, 12.784], [7.739, 7.355, 14.273], [0.439, 6.55, 9.866], [1.647, 2.165, 10.098], [2.088, 3.343, 7.709], [1.192, 4.512, 11.57], [8.55, 0.676, 9.6], [4.415, 3.159, 9.387], [8.812, 2.271, 9.44], [10.24, 7.539, 16.918], [5.295, 6.881, 6.74], [1.478, 7.044, 20.879], [8.009, -0.161, 24.482], [7.681, 8.589, 22.669], [5.303, 5.148, 20.213], [10.528, 8.337, 20.327], [6.266, 6.816, 20.853], [10.45, -0.156, 24.431], [5.152, 8.595, 22.473], [6.287, 8.894, 12.531], [4.413, 8.196, 17.388], [1.318, 3.339, 22.958], [2.758, 3.338, 24.484], [5.199, 6.844, 24.431], [9.155, 5.089, 24.058], [8.593, 1.29, 19.983], [8.009, 3.339, 24.486], [2.432, 1.589, 22.67], [7.369, 2.84, 19.127], [2.443, -0.06, 19.123], [7.027, 5.309, 18.544], [3.055, 3.562, 18.352], [8.852, 8.681, 19.22], [2.759, -0.162, 24.484], [0.502, 7.485, 14.056], [5.213, 3.288, 15.114], [6.617, 1.266, 18.308], [7.681, 1.59, 22.671], [3.903, 5.088, 24.059], [3.904, 8.588, 24.058], [6.568, 3.34, 22.959], [3.453, 6.069, 14.054], [10.54, 1.735, 20.059], [8.564, 6.687, 18.153], [2.431, 8.589, 22.669], [3.582, 9.643, 20.4], [9.422, 3.277, 18.679], [6.932, 0.069, 15.023], [3.432, 9.869, 17.494], [4.419, 7.039, 19.014], [2.432, 1.906, 19.315], [10.225, 2.998, 16.048], [5.197, 3.626, 18.559], [7.443, -0.295, 19.14], [1.318, -0.161, 22.958], [9.155, 1.59, 24.059], [10.45, 3.344, 24.428], [10.404, 1.596, 22.474], [6.537, 3.589, 20.77], [8.009, 6.839, 24.483], [1.319, 6.839, 22.956], [9.154, 8.589, 24.058], [2.759, 6.838, 24.482], [10.403, 8.598, 22.472], [10.402, 5.098, 22.472], [5.167, 8.501, 20.396], [1.286, 8.662, 18.663], [2.62, 2.525, 16.53], [1.129, 5.193, 20.133], [2.431, 5.088, 22.669], [5.913, 4.353, 16.799], [6.568, 6.839, 22.958], [0.797, -0.145, 20.593], [6.568, -0.162, 22.957], [3.837, 4.828, 16.735], [7.681, 5.088, 22.672], [10.45, 6.844, 24.429], [6.518, -0.484, 20.81], [3.904, 1.588, 24.06], [5.154, 1.595, 22.475], [5.199, 3.343, 24.431], [5.2, -0.159, 24.43], [5.152, 5.098, 22.474], [7.208, 3.256, 11.103], [9.466, 0.486, 15.362], [0.818, 3.36, 20.848], [6.111, 6.009, 15.841], [7.678, 3.224, 16.844], [0.454, 0.822, 18.063], [7.483, 7.479, 11.996], [0.879, 1.242, 16.141], [2.559, 7.467, 16.592], [7.633, 7.92, 16.732], [7.989, 1.622, 14.48], [1.38, 4.608, 18.303], [9.054, 1.262, 12.755], [5.284, 10.15, 13.788], [3.952, 5.902, 12.053], [3.335, 3.931, 14.941], [3.296, 4.744, 20.056], [1.081, 9.38, 15.935], [0.819, 10.295, 12.653], [5.306, 8.394, 15.432], [9.56, 8.536, 14.962], [2.446, 8.099, 14.441], [9.201, 5.309, 16.891]]}, "run_times": ["melt and quench of 2 cells with the learned potential PET-MAD, 64 runs (167 atoms): 2,198 to 5,566 s each on 4 vCPUs (AMD EPYC, Intel Xeon).", "r²SCAN relaxation, 126 runs (167 atoms): 464 to 2,508 s each on 16 vCPUs (AMD EPYC, Intel Xeon).", "HSE06 single point, 4 runs (167 atoms): 649 to 1,400 s each on 16 vCPUs (AMD EPYC, Intel Xeon)."]}